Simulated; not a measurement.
{"formula": "La2CoGaSb", "space_group": "P4/mmm", "property": "plasma frequency and Fermi velocity", "method": {"name": "r²SCAN+rVV10", "program": "The DFT code and BoltzTraP2 26.3.1", "known_error": "In our tests on 28 metals, its plasma frequencies missed the measured ones by 13% in the median and were mostly too high, most of all in the magnets Fe and FeSn, at 1.7 and 2.6 times the measured."}, "notes": ["BoltzTraP2 interpolated the bands from 165 irreducible k-points. The sums over the Fermi surface are at 300 K, without spin–orbit coupling. The plasma frequency is Drude's, unscreened. All electrons are taken to have one mean free path λ, which isn't calculated. Correlations that make electrons heavier are left out.", "The remaining notes are on the crystal's structure and ground state.", "r²SCAN puts the magnetic metals Cr, Fe and Co too low in energy beside many of their compounds, so one that has been made can seem unstable, most of all where that element is among its competing phases."], "structure": {"cell": {"a": 5.247, "c": 4.575}, "sites": [["La", "2e", 0, 0.5, 0.5], ["Co", "1b", 0, 0, 0.5], ["Ga", "1a", 0, 0, 0], ["Sb", "1c", 0.5, 0.5, 0]], "relaxed_in": "r²SCAN+rVV10", "starting_structure": "a calculated one from the Alexandria database"}, "values": {"plasma_frequency_eV": 3.76, "rms_fermi_velocity_1e5_m_per_s": 5.87, "resistivity_times_mean_free_path_1e-16_ohm_m2": 20.9, "lowest_plasma_frequency_eV": 3.56, "highest_plasma_frequency_eV": 3.85, "resistivity_times_mean_free_path_along_best_axis_1e-16_ohm_m2": 19.9, "resistivity_times_mean_free_path_along_worst_axis_1e-16_ohm_m2": 23.3}, "ground_state": {"method": "r²SCAN+rVV10", "program": "dft", "energy_above_hull_meV_per_atom": 148, "magnetic_order": "none"}, "notes_on_the_results": {"notes": ["The plasma frequency is 3.85 eV in the ab plane and 3.56 along c, with a root mean square of 3.76. On their own k-mesh, these sums have 0.40 states per eV and atom at the Fermi level.", "The resistivity times λ is 19.9 × 10⁻¹⁶ Ω m² in the ab plane and 23.3 along c, with a harmonic mean of 20.9."]}, "run_times": {"this_property": ["r²SCAN+rVV10 single point with band energies, 2 runs (5 atoms, 360 k-points): 21 s (bands at 70 k-points) and 24 s (bands at 165 k-points) on 4 vCPUs (Intel Xeon).", "r²SCAN+rVV10 single point with band energies (5 atoms, 360 k-points, bands at 320 k-points): 10 s on 16 vCPUs (Intel Xeon).", "BoltzTraP2, band interpolation and Boltzmann transport, 2 runs (5 atoms, 4 bands): 5 s (70 irreducible k-points) and 5 s (165 irreducible k-points) on 4 vCPUs (Intel Xeon).", "Together these used 6.3 vCPU-minutes."]}}